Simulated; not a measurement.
{"formula": "Cu3Ag2Au2", "space_group": "C2/m", "property": "relaxed structure and formation energy", "method": {"name": "r²SCAN", "program": "dft", "known_error": "On alloys and other crystals with few anions or none in our tests, it missed measured formation enthalpies by 0.05 eV per atom and volumes by 1.5% on average. Its competing phases and elements may have used any of our builds. Put on one zero, their energies agreed within 0.13 meV per atom in nine of ten, but about one magnetic run in fifty ended in another state."}, "notes": ["A learned potential took the relaxation's first steps, and DFT finished it. No distortion of lower symmetry was looked for, except any that an order of spins or orbitals brings, so the crystal may be unstable against one.", "The values with spin–orbit coupling rest on a further run, with no atom moved. All the others leave it out.", "The hull is built from a list of measured and predicted phases of these elements, in the same method. Most of those were relaxed by a learned potential and then loosely by DFT, which in a few left the potential's cell as it was.", "In our tests the cohesive energies of 22 transition metals missed by 0.4 eV per atom on average, and a compound carries its elements' errors in proportion.", "The states at the Fermi level are averaged over about 0.1 eV.", "A label such as Cu1 counts that element's sites, in the structure's order.", "The formation energy is relative to fcc Cu, fcc Ag and fcc Au.", "Our list of phases has no other structure of this formula, so none was compared."], "structure": {"cell": {"a": 8.761, "b": 3.931, "c": 6.117, "beta": 96.17}, "sites": [["Cu", "2a", 0, 0, 0], ["Cu", "4i", 0.2756, 0, 0.8674], ["Ag", "4i", 0.1448, 0, 0.4202], ["Au", "4i", 0.4309, 0, 0.2549]], "relaxed_in": "r²SCAN", "before_relaxation": {"source": "a calculated one from the Alexandria database", "space_group": "C2/m", "cell": {"a": 8.849, "b": 3.988, "c": 6.211, "beta": 96.68}, "sites": [["Cu", "2a", 0, 0, 0], ["Cu", "4i", 0.2763, 0, 0.8668], ["Ag", "4i", 0.1449, 0, 0.4209], ["Au", "4i", 0.4313, 0, 0.256]]}}, "values": {"formation_energy_eV_per_atom": -0.003, "energy_above_hull_meV_per_atom": 49, "cohesive_energy_eV_per_atom": 3.47, "band_gap_eV": 0.0, "states_at_fermi_level_per_eV_per_atom": 0.27, "unenhanced_sommerfeld_coefficient_mJ_per_K2_per_mol_of_atoms": 0.63, "density_g_per_cm3": 12.69, "volume_Å3_per_atom": 14.96, "magnetic_order": "none", "formation_energy_with_spin_orbit_eV_per_atom": -0.008, "band_gap_with_spin_orbit_eV": 0.0, "states_at_fermi_level_with_spin_orbit_per_eV_per_atom": 0.27, "dimensions_of_bonding": 3, "is_polar": false, "nearest_neighbours_Å": {"Cu–Au": 2.6, "Cu–Ag": 2.74}, "neighbours": {"Cu1": "4 Au at 2.62 Å, 6 Cu (2 at 2.63 and 4 at 2.84 Å) and 2 Ag at 2.74 Å [cuboctahedron]", "Cu2": "4 Au (1 at 2.60, 2 at 2.72 and 1 at 2.75 Å), 5 Cu (2 at 2.62, 1 at 2.63 and 2 at 2.84 Å) and 3 Ag (2 at 2.78 and 1 at 2.85 Å) [cuboctahedron]", "Ag": "4 Cu (1 at 2.74, 2 at 2.78 and 1 at 2.85 Å), 3 Ag (2 at 2.80 and 1 at 2.82 Å) and 5 Au (1 at 2.80, 2 at 2.83 and 2 at 2.92 Å) [cuboctahedron]", "Au": "6 Cu at 2.60 to 2.75 Å, 5 Ag (1 at 2.80, 2 at 2.83 and 2 at 2.92 Å) and 1 Au at 3.11 Å"}, "lowest_mixture_of_other_formulas": [{"formula": "Cu3Au", "space_group": "Pm-3m", "share_of_atoms": 0.571, "formation_energy_eV_per_atom": -0.041, "structure_is_from": "the Materials Project"}, {"formula": "Ag3Au", "space_group": "Pm-3m", "share_of_atoms": 0.229, "formation_energy_eV_per_atom": -0.059, "structure_is_from": "the Materials Project"}, {"formula": "Ag4Au3", "space_group": "Immm", "share_of_atoms": 0.2, "formation_energy_eV_per_atom": -0.074, "structure_is_from": "Alexandria"}], "energy_above_that_mixture_meV_per_atom": 49}, "notes_on_the_results": {"notes": ["No lower state came from starting with parallel spins."]}, "run_times": {"relaxation_and_ground_state": ["The learned potential PET-MAD, first guess at the structure, which DFT may not use (7 atoms): 11 s on 4 vCPUs (AMD EPYC).", "r²SCAN single point, 4 runs (7 atoms): from 12 s (100 k-points, spin-polarised) to 21 s (320 k-points, spin-polarised, light settings) on 4 vCPUs (AMD EPYC), summing to 62 s.", "r²SCAN single point (7 atoms, 864 k-points): 10 s on 16 vCPUs (AMD EPYC).", "r²SCAN relaxation, 2 runs (7 atoms, 5 steps): 11 s (360 k-points) and 20 s (864 k-points) on 16 vCPUs (AMD EPYC).", "r²SCAN single point with band energies (7 atoms, 400 k-points, bands at 543 k-points): 15 s on 16 vCPUs (AMD EPYC).", "r²SCAN single point with density of states (7 atoms, 240 k-points, 1,920-point k-mesh for the density of states): 10 s on 16 vCPUs (AMD EPYC).", "r²SCAN+SOC single point with density of states (7 atoms, 240 k-points, 1,920-point k-mesh for the density of states): 47 s on 16 vCPUs (AMD EPYC).", "Together these used 35 vCPU-minutes."]}}